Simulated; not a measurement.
{"formula": "BaTi4S8", "space_group": "R-3m", "property": "Bader charges", "method": {"name": "r²SCAN, with Bader's analysis of the density", "program": "our DFT code", "known_error": "In our tests on over 100 crystals, our DFT code's and VASP's mean charges of an element differed by 0.01 e in the median, and by about 0.3 e at most, in perchlorates, where our DFT code's match a calculation with all the electrons."}, "notes": ["Sites are numbered by element in the order of the structure's list, and are given only where an element's atoms differ by 0.05 e or more.", "A Bader charge is not an oxidation state: in a salt it's usually smaller, and in an alloy it also counts how the atoms share the space.", "Our own script averages the atoms' charges, and gives any maximum of the density on a bond between two like atoms of a non-metal or metalloid to those atoms.", "Electrons between the atoms, as in an electride, count as an atom's unless the density has a maximum there."], "caution": "The crystal's structure or ground state is in some doubt; see the notes after the results.", "values": {"mean_charges_e": {"Ba": 1.58, "Ti": 1.81, "S": -1.1}, "charges_of_unlike_sites_e": {"S1": -1.05, "S2": -1.12}, "mean_basin_volumes_Å3": {"Ba": 29.4, "Ti": 9.0, "S": 28.0}}, "structure": {"cell": {"a": 6.887, "c": 22.863}, "sites": [["Ba", "3a", 0, 0, 0], ["Ti", "3b", 0, 0, 0.5], ["Ti", "9d", 0.5, 0, 0.5], ["S", "6c", 0, 0, 0.2283], ["S", "18h", 0.1651, 0.8349, 0.5624]], "relaxed_in": "r²SCAN", "starting_structure": "a calculated one from the Alexandria database"}, "ground_state": {"method": "r²SCAN", "program": "our DFT code", "energy_above_hull_meV_per_atom": 0, "magnetic_order": "ferromagnetic", "kind_of_order_is_decided_in_this_method": false}, "notes_on_the_results": {"notes": ["The basins leave out 8% of the cell, where the density is under 0.001 electrons per bohr³.", "The remaining notes are on the crystal's structure and ground state.", "The magnetic order is undecided, since the lowest states are too close to rank with confidence. DFT often gives a metal weak moments that the real one lacks, so this one's may not be real."]}, "run_times": {"this_property": ["Our DFT code, r²SCAN single point with Bader charges (13 atoms, 400 k-points, spin-polarised): 31 s on 16 vCPUs (AMD EPYC)."]}}